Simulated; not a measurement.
{"property": "capture of carriers at a defect's level", "host": "zinc-blende CdTe", "formula": "CdTe", "space_group": "F-43m", "defect": "Re on a site of Cd", "symbol": "Re_Cd", "level": "(+2/+1)", "series": ["Capture at the levels of Re_Cd in zinc-blende CdTe", "Capture at the (+2/+1) level of Re_Cd in zinc-blende CdTe, alone and with a neighbouring defect", "Capture at the (+2/+1) level of defects on a site of Cd in zinc-blende CdTe", "Capture at the (+2/+1) level of Re on a cation's site, in several hosts"], "method": "Every value is calculated by DFT, and not measured, in our plane-wave PAW DFT code. Each is under its method's name: the screened hybrid HSE06; DD-r²SCAN, which is r²SCAN with a share of 1/ε∞ = 0.133 of unscreened exact exchange; the middle-range hybrid HISS; or plain r²SCAN, whose gap is too narrow. The cell has 216 sites, on r²SCAN's lattice, with one mean-value k-point and smooth cutoffs centred on 330 eV (HSE06 and HISS) and 540 eV (DD-r²SCAN and r²SCAN). The defect's runs and the band edges take large frozen cores for Cd and Te. Each charge's start came from a search of many sites, shapes and spins in r²SCAN and HSE06. HSE06 relaxed those starts. To find two states that a downhill path joins, one charge's structure is then given the other charge and relaxed. Each method relaxed both states at those spins, and followed each along the line through the minima, with closed shells kept unpolarised. Lower electronic states were searched for at both minima's structures, and not at the other points. The points take a looser SCF tolerance than the default, which moved a test's energy by under 0.2 meV. Where the carrier leaves its orbital on the defect, the difference of the two curves is extended as a straight line. Levels have Kumagai and Oba's correction (Phys. Rev. B 89, 195205), and count from that method's own band edges. The ions beyond the cell are added, as a second vibration that a point charge displaces, to the relaxation energies, Huang–Rhys factors, light, barriers and cross-sections. Cross-sections follow Alkauskas, Yan and Van de Walle (Phys. Rev. B 90, 075202), on each method's anharmonic curves. All take HSE06's electron–phonon coupling with the bands within 26 meV of the edge, uncorrected for the cell's charge, and a point charge's Sommerfeld factor at HSE06's harmonic mean mass. That analysis is by our own code. There is no spin–orbit coupling, dispersion term, vibrational entropy or narrowing of the gap by vibrations.", "lab_check": {"result": "This kind missed most of the marks that were set before it was compared with measurements. Only its levels passed. The figures are HSE06's, mostly for Si, Ge and GaN, and no gate oxide or silicon nitride was checked.", "levels": "Passed in HSE06 and DD-r²SCAN, and missed in the other two. 55 of 57 were found, and missed by 0.13 eV on average (10% of the gap), and by up to 0.67. DD-r²SCAN's missed by 0.13, HISS's by 0.18 and r²SCAN's by 0.28. Differences within a host missed by 0.14 eV, which is 90% of their mean size, though those over 0.2 eV had the right sign in 93% of pairs. The only three in oxides (Ga₂O₃ and ZnO) were all about 0.4 eV too shallow (34 to 71% of their depth). HSE06's gaps of GaN and AlN are 8% too narrow, and the other hybrids' 5 to 16% too wide. Oxides' gaps may be further off.", "relaxation_energies": "Missed. 20 were too large by 0.17 eV on average (53% of the measured mean), as an offset and not a factor, and the other hybrids' were larger still. In GaN about 0.07 eV of that comes from how the measured ones are defined. Changes within a host were good to 28%, and those over 0.1 eV had the right sign in 96% of pairs. Ten phonon energies were 37% too low, largely as they leave out the ions beyond the cell.", "light": "Missed. All 16 energies were too low, by 0.45 eV on average (17%; DD-r²SCAN's missed by 12% and HISS's by 11%) and by up to 1.3 in ZnO, though changes over 0.2 eV within a host all had the right sign. Ten widths in GaN were within 11% on average, but their order was unreliable.", "cross_sections": "Missed badly. 30 of 44 got a value. The 16 that release under three times their relaxation energy were off by a median factor of 10, and by up to 10⁵. The other 14 were off by a median factor of about 6,000, and by up to 10¹⁰ or more, nearly all too low, as were all 7 at attractive centres.", "barriers": "Missed. The cross-sections' own had a value for only 11, which missed by 0.02 eV on average, or as much as their size. Of the 16 classical barriers on the curves, 8 were under 0.1 eV, and the rest were 0.12 to 2.3 eV. So a high barrier or a small cross-section here doesn't show that the real capture is slow."}, "known_error": "A random sample, of 69 levels of 25 defects, was repeated in HSE06 in a cell about twice as large, at one k-point. In gaps over 2 eV the levels moved by 0.3% of the gap on average, the relaxation energies by 1.5% of their mean and the barriers by 5% of theirs. In narrower gaps those were 1.3%, 7% and 27%, the last mostly in a few cases. Cross-sections typically moved under twofold, but at worst by over 10⁵ (in Ge). By the later, fuller set of those repeats, about one in nine distances between the minima, and one in seven Huang–Rhys factors, moved by 10% or more. Searching 26 crossings in all coordinates changed their barriers by about 20% of their mean, and lowered 5 by over 0.1 eV. In a small cell, VASP's HSE06 repeated 172 sums of the two relaxation energies to 0.3% of their mean in the wider gaps, and to 0.5% in the narrower. In one more it ended in another electronic state, and was 55% higher. A barrier that rests on an extended curve is rough. Searching 47 defects again, with three times the random moves, found a state that was over 0.1 eV lower at 5 of their 154 stable charges (3%), all in oxides.", "definitions": "Q is the mass-weighted distance along the straight line from the higher charge's minimum (x = 0) to the lower's (x = 1). A charge's relaxation energy is its energy at the other's structure above its own minimum. Its phonon energy is from the cell's curvature along Q about that minimum, and its Huang–Rhys factor counts the phonons in its relaxation. A barrier on the curves is the least classical energy at which the two states meet, with the carrier at its band's edge. Tunnelling or a crossing off the line can make a real activation energy far lower, and a repulsive centre's field adds to it. Marcus's is (released − λ)²/4λ, for the mean relaxation energy λ, where the two are within twofold. A capture is inverted if it releases more than the final charge's relaxation energy. Light's energies are vertical ones, between the level and that band's edge. They're given where they lie in the gap and both charges keep the carrier on the defect, and don't show that it glows. A width is at half height, for a Gaussian. It takes one vibration along the line for all those in the cell, and so is narrower than they would give wherever soft and stiff ones both take part. A cross-section is for direct capture by many phonons alone, into one final structure, and is the coefficient over √(3kT/m), with the density-of-states mass. It leaves out capture through excited or hydrogen-like states, other vibrations, Auger capture and light, so a real one can be far larger. The carrier is taken to be in its band, though many oxides trap holes by themselves. A host's atom between the sites, with an empty site beside it, has sometimes just swung aside by about 1 Å, with its bonds whole. A small v is a vacancy.", "band_gap_eV": {"HSE06": 1.51, "DD-r²SCAN": 1.8, "HISS": 1.85, "r²SCAN": 1.17}, "level_above_valence_band_eV": {"HSE06": 0.29, "DD-r²SCAN": 0.44, "HISS": 0.32, "r²SCAN": 0.18}, "distance_between_the_minima_u½Å": {"HSE06": 2.9, "DD-r²SCAN": 2.93, "HISS": 3.03, "r²SCAN": 2.65}, "longest_move_of_an_atom_Å": {"HSE06": 0.1, "DD-r²SCAN": 0.1, "HISS": 0.1, "r²SCAN": 0.09}, "part_of_each_relaxation_energy_from_ions_beyond_the_cell_eV": 0.04, "states": [{"charge": 2, "net_spin_μB": 1, "structure_in_HSE06": "One Re lies on a 4-fold site of Cd, with 4 Te at 2.58 Å.", "relaxation_energy_eV": {"HSE06": 0.17, "DD-r²SCAN": 0.17, "HISS": 0.2, "r²SCAN": 0.14}, "phonon_energy_meV": {"HSE06": 11, "DD-r²SCAN": 11, "HISS": 12, "r²SCAN": 10}, "Huang_Rhys_factor": {"HSE06": 14.0, "DD-r²SCAN": 14.0, "HISS": 16.0, "r²SCAN": 11.0}}, {"charge": 1, "net_spin_μB": 0, "structure_in_HSE06": "One Re lies on a 4-fold site of Cd, with 4 Te at 2.60 Å.", "relaxation_energy_eV": {"HSE06": 0.19, "DD-r²SCAN": 0.19, "HISS": 0.22, "r²SCAN": 0.15}, "phonon_energy_meV": {"HSE06": 13, "DD-r²SCAN": 12, "HISS": 13, "r²SCAN": 12}, "Huang_Rhys_factor": {"HSE06": 14.0, "DD-r²SCAN": 14.0, "HISS": 16.0, "r²SCAN": 11.0}}], "electron_capture": {"reaction": "Re_Cd(+2) + e⁻ → Re_Cd(+1)", "centre": "attractive", "energy_released_eV": {"HSE06": 1.22, "DD-r²SCAN": 1.36, "HISS": 1.53, "r²SCAN": 1.0}, "barrier_on_the_curves_eV": {"HSE06": 1.13, "DD-r²SCAN": 1.43, "HISS": 1.59, "r²SCAN": 0.89}, "Marcus's_barrier_eV": {"HSE06": 1.5, "DD-r²SCAN": 1.94, "HISS": 2.09, "r²SCAN": 1.23}, "emitted_light_eV": {"HSE06": 1.03, "DD-r²SCAN": 1.18, "HISS": 1.31, "r²SCAN": 0.84}, "its_width_at_0_K_eV": {"HSE06": 0.12, "DD-r²SCAN": 0.12, "HISS": 0.13, "r²SCAN": 0.11}, "absorbed_light_that_frees_the_carrier_eV": {"HSE06": 1.39, "DD-r²SCAN": 1.54, "HISS": 1.73, "r²SCAN": 1.13}, "doubts_on_the_cross_section": "In HSE06 the capture releases over three times its relaxation energy, where one vibration gives far too little, and other routes usually take over. An attractive centre often captures much faster through its hydrogen-like states.", "direct_multiphonon_cross_section_at_300_K_cm²": {"HSE06": "under 1e-24", "DD-r²SCAN": "under 1e-24", "HISS": "under 1e-24", "r²SCAN": "under 1e-24"}, "in_HSE06": {"coupling_eV_per_u½Å": 0.0014, "coupling_taken_at": "Re_Cd(+1)", "Sommerfeld_factor_at_300_K": 9.5}}, "hole_capture": {"reaction": "Re_Cd(+1) + h⁺ → Re_Cd(+2)", "centre": "repulsive", "energy_released_eV": {"HSE06": 0.29, "DD-r²SCAN": 0.44, "HISS": 0.32, "r²SCAN": 0.18}, "barrier_rests_on_an_extended_curve_in": "r²SCAN", "barrier_on_the_curves_eV": {"HSE06": 0.02, "DD-r²SCAN": 0.12, "HISS": 0.02, "r²SCAN": 0.0}, "Marcus's_barrier_eV": {"HSE06": 0.02, "DD-r²SCAN": 0.09, "HISS": 0.01, "r²SCAN": 0.0}, "emitted_light_eV": {"HSE06": 0.12, "DD-r²SCAN": 0.26, "HISS": 0.12}, "its_width_at_0_K_eV": {"DD-r²SCAN": 0.11}, "absorbed_light_that_frees_the_carrier_eV": {"HSE06": 0.48, "DD-r²SCAN": 0.62, "HISS": 0.54, "r²SCAN": 0.33}, "doubts_on_the_cross_section": "The coupling along the line is very weak, as it is where symmetry forbids it, so other vibrations, or a band just past the edge, may carry the capture.", "direct_multiphonon_cross_section_at_300_K_cm²": {"HSE06": 8.6e-22, "DD-r²SCAN": 5e-23, "HISS": 9.6e-22, "r²SCAN": 1.3e-21}, "its_range_among_the_hybrids_in_decades": 1.3, "in_HSE06": {"coupling_eV_per_u½Å": 0.0, "coupling_taken_at": "Re_Cd(+2)", "Sommerfeld_factor_at_300_K": 0.038, "coefficient_at_300_K_cm³_per_s": 1.1e-14, "cross_section_cm²": {"150 K": 2.3e-22, "450 K": 1.4e-21}, "its_activation_energy_near_300_K_eV": 0.04}}, "agreement_between_methods": {"the_level_lies": {"in the gap's lower half": "HSE06, DD-r²SCAN, HISS and r²SCAN"}, "the_lower_barrier_on_the_curves_is": {"the hole's": "HSE06, DD-r²SCAN, HISS and r²SCAN"}, "the_electron's_capture_is": {"inverted": "HSE06, DD-r²SCAN, HISS and r²SCAN"}, "the_hole's_capture_is": {"inverted": "HSE06, DD-r²SCAN, HISS and r²SCAN"}, "range_of_λ_among_the_hybrids_as_percent_of_its_mean": 15}, "atoms_in_HSE06": {"orbital_that_takes_the_carrier": "By Löwdin's projections at x = 0.5 and one k-point, which can make like atoms differ, it has 65% on Re1 (mostly d), and 1% on the half of the atoms that is furthest from the defect.", "bonds_and_near_distances_that_change_most_Å_from_+2_to_+1": ["Cd6–Te1 3.043 → 2.929", "Cd5–Te4 3.039 → 2.929", "Cd3–Te3 3.039 → 2.928", "Cd4–Te2 3.039 → 2.929", "Cd1–Te1 2.982 → 2.926", "Cd2–Te1 2.982 → 2.927"], "columns": "atom | place at x = 0, in Å from the defect's middle | move to x = 1, in Å | moments at x = 0 and 1, in μB | Bader charges likewise", "nearest_atoms": ["Re1 | 0.00 0.00 0.00 | 0.00 0.00 0.00 | 0.74 0.00 | 0.46 0.41", "Te1 | -1.49 1.49 -1.49 | -0.02 0.01 -0.02 | 0.03 0.00 | -0.45 -0.49", "Te2 | -1.49 -1.49 1.48 | -0.01 -0.01 0.01 | 0.03 0.00 | -0.45 -0.49", "Te3 | 1.48 1.50 1.48 | 0.01 0.01 0.02 | 0.03 0.00 | -0.45 -0.49", "Te4 | 1.49 -1.49 -1.49 | 0.01 -0.01 -0.01 | 0.03 0.00 | -0.45 -0.49", "Cd1 | -3.29 3.29 0.07 | 0.03 -0.03 -0.03 | 0.00 0.00 | 0.62 0.62", "Cd2 | 0.07 3.29 -3.29 | -0.03 -0.02 0.03 | 0.00 0.00 | 0.62 0.62", "Cd3 | 3.32 -0.08 3.32 | -0.06 0.05 -0.06 | 0.02 0.00 | 0.62 0.62", "Cd4 | -3.33 0.09 3.32 | 0.06 -0.05 -0.06 | 0.02 0.00 | 0.62 0.62", "Cd5 | 3.32 0.09 -3.33 | -0.06 -0.05 0.06 | 0.02 0.00 | 0.62 0.62", "Cd6 | -3.33 -0.09 -3.33 | 0.06 0.05 0.06 | 0.02 0.00 | 0.62 0.62"]}, "curves_in_HSE06": {"columns": "x | Q in u½Å | the cell's energy in eV above its own minimum, of Re_Cd(+2) | of Re_Cd(+1). Brackets mark a point that the curve leaves out, as one charge's electrons are changing their state there or before it, and a dash one that wasn't obtained.", "points": ["-5.27 | -15.31 | 2.576 | (4.119)", "-3.71 | -10.79 | 1.373 | 2.563", "-2.31 | -6.72 | 0.573 | 1.380", "-1.05 | -3.06 | 0.128 | 0.576", "0.00 | 0.00 | 0.000 | 0.148", "0.25 | 0.73 | 0.008 | 0.085", "0.50 | 1.45 | 0.032 | 0.038", "0.75 | 2.18 | 0.072 | 0.010", "1.00 | 2.90 | 0.131 | 0.000", "1.95 | 5.67 | 0.539 | 0.156", "2.84 | 8.25 | 1.225 | 0.630", "3.67 | 10.66 | (2.150) | 1.432", "4.48 | 13.01 | – | 2.639"]}, "host_crystal": {"primitive_cell_Å": ["3.2787 -3.2787 0.0000", "-3.2787 0.0000 -3.2787", "3.2787 3.2787 0.0000"], "supercell_matrix": [[-3, -6, -3], [-3, 0, 3], [-3, 0, -3]], "nearest_image_Å": 19.7, "means_over_directions_in_r²SCAN": {"optical_permittivity": 7.52, "static_permittivity": 10.7, "mean_longitudinal_optical_phonon_meV": 20}, "masses_of_one_band_and_valley_in_HSE06": {"electron": {"density_of_states": 0.097, "harmonic_mean": 0.097}, "hole": {"density_of_states": 0.79, "harmonic_mean": 0.22}}}, "run_times": ["HSE06 relaxation and search for lower electronic states in our DFT code, 3 runs (216 atoms): 145 to 253 s each on one H100.", "HSE06 in our DFT code: both charges' relaxations, the points of both curves, and the searches for lower electronic states (216 atoms): 1,092 s on one H100.", "HSE06 relaxation of the perfect supercell, and band edges in the primitive cell, in our DFT code (216 atoms): 21 s on one H100.", "HSE06 electron–phonon couplings with the band edges in our DFT code (216 atoms): 402 s on one H100.", "DD-r²SCAN in our DFT code: both charges' relaxations, the points of both curves, and the searches for lower electronic states (216 atoms): 2,871 s on one H100.", "DD-r²SCAN relaxation of the perfect supercell, and band edges in the primitive cell, in our DFT code (216 atoms): 25 s on one H100.", "HISS in our DFT code: both charges' relaxations, the points of both curves, and the searches for lower electronic states (216 atoms): 1,558 s on one H100.", "HISS relaxation of the perfect supercell, and band edges in the primitive cell, in our DFT code (216 atoms): 27 s on one H100.", "r²SCAN in our DFT code: both charges' relaxations, the points of both curves, and the searches for lower electronic states (216 atoms): 14,731 s on 32 vCPUs (AMD EPYC 9755).", "r²SCAN relaxation of the perfect supercell, and band edges in the primitive cell, in our DFT code (216 atoms): 107 s on 32 vCPUs (Intel Xeon)."]}